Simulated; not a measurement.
{"formula": "SrZr(BO3)2", "space_group": "R-3", "property": "band gap", "method": {"name": "HSE06, without phonons or spin–orbit coupling, but for the values that name the coupling", "program": "dft"}, "notes": ["Coordinates of k are in the reciprocal axes of the conventional cell."], "values": {"band_gap_eV": 6.49, "gap_type": "direct", "valence_top_at": "zone-boundary point k = (0, 0.5, 1)", "conduction_bottom_at": "zone-boundary point k = (0, 0.5, 1)", "least_direct_gap_eV": 6.49, "band_gap_with_spin_orbit_eV": 6.49}, "structure": {"cell": {"a": 5.049, "c": 16.655}, "sites": [["Sr", "3a", 0, 0, 0], ["Zr", "3b", 0, 0, 0.5], ["B", "6c", 0, 0, 0.2401], ["O", "18f", 0.0375, 0.4268, 0.908]], "relaxed_in": "r²SCAN", "starting_structure": "a calculated one, made by putting other elements into a structure from the Materials Project or the Crystallography Open Database and relaxing it with the learned potential PET-OMat"}, "ground_state": {"method": "r²SCAN", "program": "dft", "energy_above_hull_meV_per_atom": 0, "band_gap_eV": 5.27, "magnetic_order": "none"}, "notes_on_the_results": {"notes": ["Spin–orbit coupling doesn't change the gap in r²SCAN on this structure, and so is taken not to change HSE06's."], "on_the_method": {"known_error": "In our tests on 19 crystals other than halides to which it gave over 6 eV, HSE06 missed the measured gap, mostly an edge of absorption, by 0.65 eV on average, and was usually too narrow."}}, "run_times": {"this_property": ["HSE06 single point with band energies (10 atoms, 50 k-points, bands at 3 k-points): 9 s on 16 vCPUs (AMD EPYC).", "r²SCAN+SOC single point with band energies (10 atoms, 81 k-points, with a search for the band edges over many further k-points): 8 s on 16 vCPUs (AMD EPYC).", "Together these used 4.5 vCPU-minutes.", "Of these, the runs added for a study of the band edges with spin–orbit coupling (methods run: r²SCAN+SOC) used 2.1 vCPU-minutes.", "A calculation may also rest on runs that weren't added for it."]}}